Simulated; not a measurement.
{"material": "amorphous SiO₂/largely crystalline HfO₂ with an oxide layer of 75% U and 25% Te", "family": "dipole layers between amorphous silica and largely crystalline hafnia", "design": {"dopant": "Te", "codopant": "U", "share": 75}, "added_cations_1e14_per_cm2": {"Te": 1.81, "U": 5.44}, "method": "Learned potentials made this structure. NEP89 quenched the two films, and PET-MAD relaxed them, and then, with every mass set to 25 u, melted the middle of the stack at 5000 K, held it at 3200 K for 4.5 ps, cooled it to 1400 K in 9 ps and then to 100 K, and relaxed it. r²SCAN at 500 eV (PAW, Γ point, dipole correction) then relaxed it for up to 12 steps, towards 0.12 eV/Å. Atoms tagged 0 stayed where the potentials put them, and those tagged 2 moved as one body. The undoped stacks' and crystalline oxides' values were calculated beforehand in the DFT code, with the same PAW files. A threshold shift is the vacuum step of a blank, which is the same stack with a layer of HfO₂, less this stack's.", "check_against_measurements": "This method missed its check: for six elements, differences between mean shifts were 0.32 V off, where 0.25 was allowed and predicting no change gives 0.44. That supports a large change's direction, and not its size. The other quantities are unchecked. No measured shift was compared for Te. No measured shift was compared for U.", "limits": "There is no silicon channel, gate metal or fixed charge, and the layer was put at the interface by hand. The potentials have no explicit long-range electrostatics. PET-MAD's energies favour large dipoles more than r²SCAN's do, so it probably exaggerates differences between layers. The slab's free faces can set its gap. The melt's height is fixed by an assumed volume for each oxide, which the added thickness mostly repeats.", "note": "This is one small glass. Its step scatters from glass to glass by 0.6 to 1.2 V, depending on the layer, so only the mean of many is a prediction. A state's shares are as the DFT code divides it among the atoms, and another division would give other shares.", "zero_of_the_shifts": "The blank only adds HfO₂ to HfO₂, which should shift nothing, yet its vacuum step lies 0.26 ± 0.05 V from that of the stack with no layer, for an unknown cause. So the zero of these shifts is unsure by about that much, and those from the blank were mostly more negative than the measured ones.", "threshold_shift_of_all_cells_V": {"mean": -0.305, "standard_error": 0.071, "cells": 121, "mean_from_the_stack_with_no_layer": -0.029}, "r2SCAN": {"vacuum_step_hafnia_less_silica_eV": -1.285, "slab_gap_eV": 1.83, "highest_filled_state_shares": {"O": 0.95, "Si": 0.0, "Hf": 0.04, "U": 0.0, "Te": 0.0}, "lowest_empty_state_shares": {"O": 0.1, "Si": 0.0, "Hf": 0.0, "U": 0.9, "Te": 0.0}, "threshold_shift_V": -0.342, "largest_force_left_eV_per_angstrom": 0.643, "dopants": {"Te": {"effective_coordination_number": 3.18, "oxygen_bond_angstrom": 1.911, "share_of_its_oxygens_on_Si": 0.0, "share_of_its_oxygens_on_Hf": 0.86}, "U": {"effective_coordination_number": 3.95, "oxygen_bond_angstrom": 1.978, "share_of_its_oxygens_on_Si": 0.12, "share_of_its_oxygens_on_Hf": 0.54}}, "Si_O_Si_bridges": 45, "oxygens_on_one_Si": 6, "O_O_bonds": 0}, "structure_from_the_learned_potentials": {"cell_angstrom": [10.5, 10.5, 31.0], "elements": "O O O Si O Si Si Si O O O O O O Si O Si Si O O O O O O Si O Si O O Si Si Si O Si O O O Si Si O O O O O O O O Si O O O Si O Si O O O O O O Si O Si O Si O Si O Si O Si O O O O O O O Hf O O O O O O Hf Hf Hf O Hf O Hf O O Hf O O O O O O O O O O Hf O O Hf O O O O Hf O Hf Hf O O O O Hf O Hf O O Hf O O O Hf Hf O O Hf Hf Hf Hf O Hf Hf O O Hf U U Te O O O U Te O O O O U O O O O U O O O U O O O O O O O O", "tags": "101000111111111001111000110001010101111100111011101011100000001001110000112112112122122211111222121211211222112211112222212112211111212222212221111111111111111111111111111111", "positions_angstrom": [[4.879, 7.956, 11.338], [4.009, 0.845, 6.01], [6.165, 3.179, 15.399], [4.506, 9.771, 6.125], [3.148, 3.468, 6.477], [2.521, 4.906, 7.074], [3.304, 5.172, 10.057], [9.24, 2.976, 9.473], [5.685, 10.243, 9.729], [8.727, 3.861, 14.727], [2.503, 7.733, 16.373], [9.874, 9.591, 12.471], [2.585, 6.473, 10.709], [7.183, 9.236, 12.197], [7.183, 3.65, 14.227], [4.399, 2.02, 8.37], [7.486, 9.611, 6.316], [4.874, 1.194, 9.755], [3.07, 1.34, 13.34], [3.555, 0.913, 10.672], [8.245, 0.865, 11.355], [7.993, 0.663, 6.175], [10.472, 0.589, 6.559], [8.596, 8.468, 5.902], [5.66, 8.796, 12.479], [6.976, 6.464, 11.447], [9.773, 7.464, 6.458], [3.448, 8.718, 5.414], [9.188, 4.302, 8.587], [3.337, 0.289, 12.148], [3.411, 1.947, 7.072], [7.045, 6.506, 13.098], [0.634, 7.739, 5.568], [0.993, 3.736, 11.18], [2.069, 1.305, 7.731], [2.047, 9.812, 12.08], [1.085, 7.535, 12.808], [8.545, 9.799, 11.556], [1.128, 6.751, 11.37], [8.191, 3.267, 10.653], [2.666, 6.396, 6.366], [0.243, 10.16, 8.955], [8.754, 9.038, 10.131], [2.554, 3.88, 10.693], [0.42, 5.276, 11.388], [9.349, 5.873, 6.385], [4.719, 10.069, 12.691], [0.865, 9.164, 13.002], [0.473, 7.82, 10.379], [8.902, 1.745, 8.453], [5.896, 2.095, 10.633], [9.834, 4.478, 7.099], [4.858, 5.331, 10.488], [7.299, 2.178, 11.444], [0.254, 2.888, 10.013], [1.863, 9.152, 7.254], [10.144, 7.732, 8.035], [6.03, 9.548, 5.543], [9.42, 3.087, 6.293], [0.948, 4.583, 7.248], [9.185, 1.55, 6.853], [3.348, 5.159, 8.431], [5.628, 6.744, 10.564], [7.209, 9.273, 7.879], [2.166, 7.961, 6.139], [7.081, 2.604, 12.979], [10.137, 8.695, 9.348], [3.788, 5.065, 15.84], [1.078, 0.036, 7.615], [4.611, 9.432, 7.722], [5.838, 8.989, 8.677], [5.655, 7.423, 9.066], [1.58, 4.727, 14.069], [8.217, 1.998, 20.359], [1.556, 4.473, 25.534], [8.765, 9.225, 18.283], [0.268, 6.63, 19.75], [3.995, 0.964, 25.584], [1.451, 4.011, 18.711], [2.54, 2.546, 15.569], [1.591, 2.727, 23.577], [0.251, 3.683, 16.935], [1.555, 0.973, 25.53], [6.807, 7.968, 25.535], [2.563, 4.825, 20.433], [5.432, 4.467, 24.061], [0.184, 4.47, 24.058], [8.1, 6.216, 25.158], [7.886, 6.822, 19.47], [6.681, 2.763, 21.493], [2.662, 7.543, 20.269], [1.392, 6.233, 21.388], [7.992, 4.364, 21.433], [3.997, 4.466, 25.585], [5.432, 0.966, 24.062], [9.245, 0.969, 25.586], [8.481, 6.875, 13.698], [1.593, 9.718, 23.576], [5.44, 4.47, 21.842], [9.248, 4.468, 25.584], [1.068, 2.503, 19.914], [0.512, 8.108, 21.908], [9.564, 2.721, 23.768], [6.244, 1.223, 18.256], [6.575, 5.089, 13.713], [8.099, 9.716, 25.16], [9.569, 9.721, 23.771], [4.316, 2.716, 23.771], [6.86, 9.429, 21.584], [8.236, 7.757, 21.712], [6.842, 6.219, 23.575], [9.567, 6.219, 23.765], [5.127, 2.546, 20.163], [6.596, 6.228, 18.051], [5.678, 7.862, 21.972], [4.443, 4.412, 19.867], [8.098, 2.718, 25.161], [4.317, 9.715, 23.768], [6.843, 9.713, 23.578], [6.807, 4.47, 25.531], [1.557, 7.967, 25.528], [7.932, 0.363, 19.011], [1.593, 6.215, 23.572], [9.364, 8.151, 20.022], [6.179, 9.762, 19.718], [4.317, 6.216, 23.768], [0.181, 0.972, 24.061], [6.015, 0.853, 21.968], [0.235, 0.999, 21.902], [0.26, 4.57, 21.9], [1.422, 10.0, 21.366], [10.015, 2.879, 21.03], [9.249, 7.966, 25.581], [9.711, 3.984, 19.2], [0.184, 7.967, 24.056], [5.435, 7.965, 24.061], [2.848, 6.215, 25.157], [2.847, 2.718, 25.16], [3.997, 7.965, 25.585], [6.979, 6.168, 21.389], [2.848, 9.715, 25.159], [6.841, 2.716, 23.578], [6.804, 0.967, 25.531], [4.581, 3.407, 16.6], [9.053, 6.902, 15.777], [0.545, 3.365, 14.549], [8.917, 3.434, 17.545], [5.929, 7.633, 13.614], [0.679, 2.872, 12.499], [3.901, 9.599, 15.217], [1.871, 7.783, 18.451], [4.028, 6.938, 15.631], [4.968, 7.136, 17.259], [5.557, 6.08, 19.847], [4.304, 1.368, 16.824], [3.305, 3.362, 18.331], [10.231, 10.163, 16.434], [1.379, 0.231, 17.087], [0.729, 9.324, 19.583], [5.685, 4.384, 18.001], [0.161, 8.081, 17.146], [4.535, 0.606, 19.139], [10.422, 1.665, 15.031], [1.066, 9.695, 14.537], [2.123, 5.879, 18.066], [3.011, 0.662, 15.372], [3.625, 9.633, 18.33], [9.252, 1.277, 17.693], [8.909, 9.376, 15.446], [3.156, 0.242, 20.676], [8.352, 5.331, 17.228], [0.072, 6.094, 15.385], [8.636, 9.98, 20.723], [7.381, 7.435, 16.379]]}, "structure_after_r2SCAN": {"cell_angstrom": [10.5, 10.5, 31.0], "elements": "O O O Si O Si Si Si O O O O O O Si O Si Si O O O O O O Si O Si O O Si Si Si O Si O O O Si Si O O O O O O O O Si O O O Si O Si O O O O O O Si O Si O Si O Si O Si O Si O O O O O O O Hf O O O O O O Hf Hf Hf O Hf O Hf O O Hf O O O O O O O O O O Hf O O Hf O O O O Hf O Hf Hf O O O O Hf O Hf O O Hf O O O Hf Hf O O Hf Hf Hf Hf O Hf Hf O O Hf U U Te O O O U Te O O O O U O O O O U O O O U O O O O O O O O", "tags": "101000111111111001111000110001010101111100111011101011100000001001110000112112112122122211111222121211211222112211112222212112211111212222212221111111111111111111111111111111", "positions_angstrom": [[4.903, 7.912, 11.363], [4.009, 0.845, 6.01], [6.044, 3.003, 15.346], [4.506, 9.771, 6.125], [3.148, 3.468, 6.477], [2.521, 4.906, 7.074], [3.329, 5.151, 10.049], [9.26, 2.972, 9.463], [5.651, 10.226, 9.742], [8.536, 3.942, 14.812], [2.706, 7.399, 16.481], [9.895, 9.543, 12.496], [2.617, 6.443, 10.721], [7.208, 9.222, 12.198], [7.047, 3.584, 14.213], [4.399, 2.02, 8.37], [7.486, 9.611, 6.316], [4.871, 1.196, 9.777], [3.012, 1.148, 13.535], [3.602, 0.952, 10.794], [8.295, 0.839, 11.361], [7.993, 0.663, 6.175], [10.472, 0.589, 6.559], [8.596, 8.468, 5.902], [5.701, 8.751, 12.496], [6.986, 6.413, 11.409], [9.773, 7.464, 6.458], [3.448, 8.718, 5.414], [9.188, 4.302, 8.587], [3.35, 0.23, 12.227], [3.411, 1.947, 7.072], [7.016, 6.382, 13.051], [0.634, 7.739, 5.568], [1.039, 3.694, 11.13], [2.069, 1.305, 7.731], [2.06, 9.756, 12.086], [1.092, 7.465, 12.802], [8.578, 9.772, 11.567], [1.149, 6.71, 11.352], [8.252, 3.25, 10.681], [2.666, 6.396, 6.366], [0.243, 10.16, 8.955], [8.781, 9.005, 10.148], [2.598, 3.84, 10.66], [0.464, 5.224, 11.381], [9.349, 5.873, 6.385], [4.739, 10.009, 12.74], [0.88, 9.087, 13.0], [0.515, 7.795, 10.361], [8.902, 1.745, 8.453], [5.955, 2.087, 10.596], [9.834, 4.478, 7.099], [4.881, 5.302, 10.466], [7.344, 2.146, 11.431], [0.287, 2.875, 9.959], [1.863, 9.152, 7.254], [10.144, 7.732, 8.035], [6.03, 9.548, 5.543], [9.42, 3.087, 6.293], [0.948, 4.583, 7.248], [9.185, 1.55, 6.853], [3.348, 5.159, 8.431], [5.638, 6.72, 10.544], [7.209, 9.273, 7.879], [2.166, 7.961, 6.139], [7.101, 2.541, 12.973], [10.159, 8.684, 9.35], [3.854, 4.817, 16.057], [1.078, 0.036, 7.615], [4.611, 9.432, 7.722], [5.838, 8.989, 8.677], [5.655, 7.423, 9.066], [2.179, 4.326, 13.964], [8.324, 1.444, 20.476], [1.596, 3.971, 25.584], [8.866, 8.7, 18.305], [0.483, 5.97, 19.736], [4.035, 0.462, 25.634], [1.459, 3.85, 18.926], [2.607, 2.238, 15.78], [1.631, 2.224, 23.628], [0.45, 3.458, 17.029], [1.595, 0.471, 25.581], [6.848, 7.466, 25.585], [2.727, 4.472, 20.658], [5.472, 3.965, 24.111], [0.224, 3.968, 24.109], [8.141, 5.714, 25.209], [8.015, 6.299, 19.554], [6.762, 2.26, 21.541], [2.663, 7.349, 20.558], [1.496, 5.784, 21.517], [8.069, 3.849, 21.49], [4.038, 3.964, 25.635], [5.472, 0.463, 24.112], [9.285, 0.467, 25.637], [8.524, 6.555, 13.594], [1.633, 9.216, 23.627], [5.525, 3.982, 21.903], [9.288, 3.966, 25.634], [1.255, 2.257, 20.035], [0.458, 7.596, 21.927], [9.604, 2.219, 23.819], [6.38, 0.776, 18.345], [6.411, 4.993, 13.645], [8.139, 9.214, 25.21], [9.609, 9.219, 23.821], [4.356, 2.214, 23.821], [6.941, 8.908, 21.638], [8.308, 7.233, 21.789], [6.882, 5.717, 23.626], [9.607, 5.716, 23.815], [5.196, 2.104, 20.189], [6.743, 5.739, 18.113], [5.743, 7.372, 22.02], [4.52, 4.002, 19.931], [8.138, 2.216, 25.212], [4.357, 9.213, 23.819], [6.884, 9.21, 23.628], [6.847, 3.968, 25.582], [1.597, 7.465, 25.578], [8.074, -0.12, 19.077], [1.633, 5.713, 23.622], [9.476, 7.579, 20.12], [6.257, 9.286, 19.755], [4.358, 5.714, 23.818], [0.221, 0.47, 24.111], [6.049, 0.345, 21.972], [0.362, 0.465, 21.908], [0.323, 4.104, 21.955], [1.565, 9.422, 21.428], [10.142, 2.368, 21.111], [9.289, 7.464, 25.631], [9.74, 3.378, 19.248], [0.224, 7.465, 24.106], [5.476, 7.463, 24.112], [2.888, 5.713, 25.207], [2.887, 2.216, 25.21], [4.037, 7.463, 25.635], [7.058, 5.648, 21.467], [2.889, 9.212, 25.209], [6.881, 2.214, 23.629], [6.844, 0.465, 25.582], [4.571, 3.085, 16.705], [9.093, 6.112, 15.59], [0.927, 3.191, 14.485], [9.154, 2.981, 17.499], [6.013, 7.58, 13.609], [0.763, 2.801, 12.44], [3.949, 9.334, 15.232], [2.106, 7.472, 18.544], [4.259, 6.628, 15.773], [5.166, 6.816, 17.409], [5.675, 5.623, 19.904], [4.331, 0.986, 16.987], [3.305, 3.147, 18.417], [10.242, 9.46, 16.57], [1.43, -0.406, 17.18], [0.776, 8.845, 19.612], [5.801, 3.94, 18.059], [0.31, 7.497, 17.198], [4.683, 0.154, 19.244], [10.482, 1.699, 14.964], [1.086, 9.546, 14.571], [2.615, 5.649, 18.382], [2.983, 0.318, 15.546], [3.757, 9.17, 18.408], [9.375, 0.718, 17.723], [8.995, 8.654, 15.492], [3.236, -0.198, 20.698], [8.582, 4.875, 17.409], [0.231, 5.532, 15.093], [8.722, 9.398, 20.743], [7.364, 6.576, 16.148]]}, "run_times": ["melt and quench of 2 cells with the learned potential PET-MAD, 64 runs (174 atoms): 2,227 to 6,177 s each on 4 vCPUs (AMD EPYC, Intel Xeon).", "r²SCAN relaxation, 127 runs (174 atoms): 573 to 6,241 s each on 16 vCPUs (AMD EPYC, Intel Xeon).", "HSE06 single point, 4 runs (174 atoms): 844 to 1,177 s each on 16 vCPUs (AMD EPYC)."]}